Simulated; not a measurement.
{"formula": "V3Fe", "space_group": "Pm-3n", "property": "Bader charges", "method": {"name": "r²SCAN, with Bader's analysis of the density", "program": "our DFT code", "known_error": "In our tests on over 100 crystals, our DFT code's and VASP's mean charges of an element differed by 0.01 e in the median, and by about 0.3 e at most, in perchlorates, where our DFT code's match a calculation with all the electrons."}, "notes": ["A Bader charge is not an oxidation state: in a salt it's usually smaller, and in an alloy it also counts how the atoms share the space.", "Our own script averages the atoms' charges, and gives any maximum of the density on a bond between two like atoms of a non-metal or metalloid to those atoms.", "Electrons between the atoms, as in an electride, count as an atom's unless the density has a maximum there.", "The remaining notes are on the crystal's structure and ground state.", "A real form can lie above another if it is made at high pressure or temperature. DFT can also misrank two forms, as r²SCAN puts rutile above anatase, and hcp Co above bcc.", "r²SCAN puts the magnetic metals Cr, Fe and Co too low in energy beside many of their compounds, so one that has been made can seem unstable, most of all where that element is among its competing phases.", "r²SCAN can give a metal moments that are too large, or that the real one lacks, and can choose the wrong order."], "structure": {"cell": {"a": 4.64}, "sites": [["V", "6c", 0.25, 0, 0.5], ["Fe", "2a", 0, 0, 0]], "relaxed_in": "r²SCAN", "starting_structure": "a calculated one from the Materials Project"}, "values": {"mean_charges_e": {"V": 0.48, "Fe": -1.44}, "mean_basin_volumes_Å3": {"V": 11.3, "Fe": 16.1}}, "ground_state": {"method": "r²SCAN", "program": "our DFT code", "energy_above_hull_meV_per_atom": 13, "magnetic_order": "antiferromagnetic"}, "notes_on_the_results": {"notes": ["The remaining notes are on the crystal's structure and ground state.", "The crystal lies 13 meV per atom above another structure of this formula, one built by analogy with a form of Mn₃Fe, in space group P4/mmm."]}, "run_times": {"this_property": ["Our DFT code, r²SCAN single point with Bader charges (16 atoms, 432 k-points, spin-polarised): 82 s on 4 vCPUs (AMD EPYC)."]}}